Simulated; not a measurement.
{"formula": "Ca2P2Se6", "space_group": "P2_1/c", "property": "effective masses", "method": {"name": "r²SCAN without spin–orbit coupling or phonons, as the bare bands' conductivity masses, averaged over each edge's carriers at 300 K", "program": "The DFT code and BoltzTraP2 26.3.1", "known_error": "In our tests against HSE06 with spin–orbit coupling, r²SCAN's mean masses were 8% off for the electrons of 12 semiconductors and 13% off for the holes of nine, which were mostly too light."}, "notes": ["A carrier's mass is the harmonic mean over directions.", "The distance to the next band is the least at one k-point, among the states within 0.1 eV of the edge.", "Coordinates of k are in the reciprocal axes of the conventional cell.", "The remaining notes are on the crystal's structure and ground state.", "The gap in r²SCAN is typically 20 to 30% too narrow, by our tests."], "caution": "The crystal's structure or ground state is in some doubt; see the notes after the results.", "values": {"electron_mass_mₑ": 1.5, "electron_masses_by_direction_mₑ": {"at 15° from the normal to the bc plane": 0.76, "at 15° from c": 2.4, "along b": 4.9}, "electron_density_of_states_mass_mₑ": 2.4, "effective_density_of_conduction_states_at_300_K_per_cm3": 9.4e+19, "conduction_bottom_at": "zone-boundary point k = (0.5, 0, 0)", "distance_to_the_next_conduction_band_eV": 0.0, "hole_mass_mₑ": 1.8, "hole_masses_by_direction_mₑ": {"at 6° from the normal to the ab plane": 1.1, "at 6° from a": 2.4, "along b": 3.3}, "hole_density_of_states_mass_mₑ": 4.1, "effective_density_of_valence_states_at_300_K_per_cm3": 2.1e+20, "valence_top_at": "near k = (0.3, 0, −0.17)", "distance_to_the_next_valence_band_eV": 0.0}, "structure": {"cell": {"a": 6.897, "b": 7.575, "c": 11.697, "beta": 124.04}, "sites": [["Ca", "4e", 0.2145, 0.1154, 0.2529], ["P", "4e", 0.1289, 0.6064, 0.0636], ["Se", "4e", 0.0947, 0.1898, 0.9352], ["Se", "4e", 0.2737, 0.7011, 0.9493], ["Se", "4e", 0.3877, 0.0127, 0.7631]], "relaxed_in": "r²SCAN", "starting_structure": "a measured one from the Crystallography Open Database"}, "ground_state": {"method": "r²SCAN", "program": "dft", "energy_above_hull_meV_per_atom": 0, "magnetic_order": "none"}, "notes_on_the_results": {"notes": ["The valence band comes within 0.02 eV of its top at the zone-boundary point k = (0.5, 0, 0) too.", "The remaining notes are on the crystal's structure and ground state.", "Learned potentials relaxed some other structures of this formula and put them higher, and DFT didn't calculate them, so one may still be lower."]}, "run_times": {"this_property": ["r²SCAN single point with band energies, 6 runs (20 atoms, 24 k-points): from 11 s (bands at 39 k-points) to 42 s (bands at 320 k-points) on 16 vCPUs (AMD EPYC), summing to 3.2 min.", "r²SCAN single point with band energies (20 atoms, 24 k-points, bands at 1 k-point): 12 s on 4 vCPUs (AMD EPYC).", "BoltzTraP2, band interpolation and Boltzmann transport (20 atoms, 10 bands, 786 irreducible k-points): 29 s on 4 vCPUs (AMD EPYC).", "Together these used 54 vCPU-minutes."]}}